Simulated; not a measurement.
{"property": "core-level binding energies and their shifts (XPS)", "surface": "amorphous InGaZnO₄ with 6.9 OH per nm²", "species": "GaCl3 (gallium trichloride), after a reaction on the surface. It is split into Cl2Ga (bonded to the surface's O) and Cl (bonded to the surface's Zn). Within the adsorbate 1 Ga–Cl bond opened. Within the slab 3 Zn–O bonds opened and 1 Ga–O and 1 Zn–O bonds formed.", "structure_from": "r²SCAN+rVV10 in our DFT code relaxed it, after a search with a learned potential. That search was for the whole adsorbate and met this product on the way, so other products may lie lower, and the barrier to it wasn't calculated. In that functional it lies at -2.64 eV from the clean slab and the free adsorbate.", "series": ["Core levels of the products of the adsorption of compounds of Ga on amorphous InGaZnO₄ with 6.9 OH per nm², changing the ligands", "Core levels of the products of the adsorption of the compounds MCl3 on amorphous InGaZnO₄ with 6.9 OH per nm², changing the central atom M", "Core levels of the products of the adsorption of GaCl3 on hydroxylated amorphous oxides, changing the oxide"], "slab": "The slab was cut from a glass that the learned potential PET-MAD-S 1.6 quenched from the melt, and that r²SCAN+rVV10 relaxed to zero stress. Its lower part is held, and carries three split water molecules. That potential placed the water, and annealed the slab, and r²SCAN+rVV10 then chose among several forms. Here its cell has 55 O, 12 Zn, 12 In, 13 Ga, 14 H and 3 Cl in all, on 1.16 nm², which makes 0.86 of the added species per nm². This is one patch of 1.2 nm² of one glass, whose sites differ from each other and from other patches'. The clean face is metastable, as a rearranged form of a slab of 105 atoms lies about 0.4 eV lower in r²SCAN+rVV10.", "definition": "A binding energy is the energy that takes one electron out of that atom's core shell, with the other electrons relaxed and the nuclei held, as in the main line of an X-ray photoelectron spectrum (XPS). It counts from the clean face's vacuum level, with the substrate's own lines held where they are on the clean face, as spectra are aligned in practice. A measured spectrum counts from the sample's Fermi level, and so lies several eV lower, so it's the distances between the lines here, the substrate's included, that compare with one. A shift is this line less the other, so that a positive one is a higher binding energy. Its initial-state part is the change in the depth of the shell's Kohn–Sham level without a hole, and its final-state part is the rest, which is negative where the hole is better screened. Satellites, multiplets and vibrations are left out.", "method": "Plane-wave PAW DFT in VASP 6.6.1, in r²SCAN, HSE06 and PBEsol, all on that one structure, with a cutoff of 450 eV, real-space projectors, Gaussian smearing of 0.05 eV, the Γ point, and the Coulomb kernel cut off across the vacuum. The PAW files are O, Zn, In_d, Ga_d, H and Cl_GW. Each energy is the difference of two self-consistent total energies, with and without the hole (ΔSCF). The hole is spherical and has no spin, and the rest of the core is frozen. The runs have no spin. The electron leaves the slab. Our own classical correction turns the thin slab, with a hole in every cell, into a thick solid with one hole. It treats the hole as a charge in a layered dielectric (after Komsa and Pasquarello, Phys. Rev. Lett. 110, 095505, 2013), whose permittivity is the slab's own answer to a field in r²SCAN. With a hole the bands' fillings are held, with few or no empty bands, so VASP's warnings of too few bands and of their order are expected. The energy is minimised until a step gains under 3 meV, or for at most 16 steps (twice, if those still gain over 30), in PBEsol from the ground state's orbitals, and then in each other functional from the last one's. That aims at the state which grows out of the ground state, though where the hole pulls an empty level down, electrons can drift into it. Charges are Bader's, from critic2, and count the hole's own. They're only a rough guide to a shift, since a hole makes its atom's basin swell, and the border between two atoms of one element moves easily. So a species' gain of Bader electrons overstates what the hole draws from the slab, most of all where its atom is bonded to the surface. A bond here is a distance within about 0.4 Å of the sum of two covalent radii.", "scale": "The calculation gives only differences, so each functional is made to match one measured line of each element, which no shift depends on: Ga 2p3/2 at 1116.4 eV from the Fermi level in gallium (as given by the X-Ray Data Booklet), with HSE06 made to match r²SCAN on GaMe3 gas instead; Cl 2p3/2 at 207.39 eV in HCl gas (as given by Beach, 1985); Zn 2p3/2 at 1021.8 eV from the Fermi level in zinc (as given by the X-Ray Data Booklet), with HSE06 made to match r²SCAN on ZnMe2 gas instead; O 1s at 539.9 eV in H2O gas (as given by Ozaki et al., 2016); In 3d5/2 at 443.9 eV from the Fermi level in indium (as given by the X-Ray Data Booklet), with HSE06 made to match r²SCAN on InMe3 gas instead. ", "known_errors": "Our lab check was on OH, water and small molecules on oxides, half of them on TiO₂. r²SCAN missed 14 measured shifts between two lines of one element in one sample by 0.30 eV on average, or 11% of their mean size (HSE06 by 0.31 eV and PBEsol by 0.29 eV), and by 1.1 at most, and had the right sign in 14 of the 14 of 0.2 eV or more. It missed 4 distances between lines of unlike elements by 0.34 eV on average, or 0.16% (HSE06 by 0.26 eV and PBEsol by 0.53 eV), and by 0.5 at most. That met our own marks. It had no case like this one, with such a species on this sort of substrate, so these values' errors may be larger. The scale of Ga, Zn and In is set in a metallic crystal, and carries over to other materials less well. On such scales r²SCAN's binding energies of gases were off from measurements by -0.1 to +0.1 eV for Sn, -1.2 to -0.3 eV for Ti, -1.1 to -0.3 eV for Cr, +0.3 to +0.4 eV for Fe and +0.2 to +0.9 eV for Co (at most 0.3%), and no other element was tested. A distance between such a line and another element's has that error too, and shifts between like compounds should be surer. On the molecules by which we chose the PAW files, r²SCAN's shifts differed on average from those of all-electron PySCF, whose whole core relaxes, by 0.04 eV for Ga (2%; 4 molecules; 0.29 eV in the final-state part alone), 0.09 eV for Cl (3%; 7 molecules; 0.03 eV in the final-state part alone), 0.14 eV for Zn (6%; 3 molecules; 0.29 eV in the final-state part alone), 0.03 eV for O (2%; 8 molecules; 0.05 eV in the final-state part alone) and 0.04 eV for In (2%; 3 molecules; 0.08 eV in the final-state part alone). In tests on a few insulators and semiconductors, a line moved by 0.03 eV on average and 0.16 at most with the holes twice as far apart, at the same coverage (21 holes, in PBEsol); by 0.03 eV on average and 0.10 at most with a thicker slab (9 holes, in PBEsol); by 0.01 eV on average and 0.08 at most with a finer k-mesh (15 holes, in PBEsol); by 0.03 eV on average and 0.13 at most with a cutoff of 600 eV and exact projectors (9 holes, in r²SCAN). Between our thin slabs of one compound, the distance of the substrate's own lines from each other varies by up to about 0.4 eV (0.7 in SrTiO₃). No shift of a surface species from a free molecule was checked against measurements, and such a one also has the error of the face's vacuum level. The lines are for this coverage, and include the field of the species in the other cells. In three PBEsol tests outside metals, a quarter of the coverage moved a line by 0.14 to 0.37 eV, or 14 to 27% of the species' change to the vacuum level. A line also depends on its structure: bonds 0.02 Å shorter moved one molecule's Hf 4f by 0.22 eV.", "not_calculated": "The lines of 2 further sorts of atom in or beside the species.", "substrate": {"about": "Its own lines are of a hole on one atom near the clean slab's middle, which is only 5 Å under its outermost atoms, moved by their initial-state shifts to the mean of that element's atoms there.", "binding_energy_eV": {"In 3d5/2": {"r²SCAN": 448.97, "HSE06": 449.05, "PBEsol": 448.82}, "Ga 2p3/2": {"r²SCAN": 1121.72, "HSE06": 1121.84, "PBEsol": 1121.49}, "Zn 2p3/2": {"r²SCAN": 1025.85, "HSE06": 1025.97, "PBEsol": 1025.75}, "O 1s": {"r²SCAN": 534.55, "HSE06": 534.54, "PBEsol": 534.64}}, "standard_deviation_of_those_atoms'_levels_in_r²SCAN_eV": {"In": 0.35, "Ga": 0.36, "Zn": 0.21, "O": 0.43}, "electronic_permittivity_in_the_slab's_middle_in_r²SCAN": 4.1, "change_of_the_vacuum_level_from_the_clean_face's_in_r²SCAN_eV": 0.82}, "lines": [{"line": "Ga 2p3/2", "atom": "Ga1", "which_is": "Ga in Cl2Ga, bonded to 2 Cl, and to 2 O of the surface", "atoms_like_it_with_itself": 1, "bond_lengths_ang": {"Cl": [2.12, 2.17], "surface O": [1.87, 1.9]}, "height_over_the_clean_face's_outermost_heavy_atom_ang": 0.5, "binding_energy_eV": {"r²SCAN": 1123.42, "HSE06": 1123.56, "PBEsol": 1123.12}, "shifts": [{"from": "the substrate's own line", "eV": {"r²SCAN": 1.7, "HSE06": 1.72, "PBEsol": 1.63}, "initial-state_part_in_r²SCAN_eV": 1.38, "final-state_part_in_r²SCAN_eV": 0.32}], "in_r²SCAN": {"bader_charge_without_and_with_the_hole_e": [1.75, 2.09], "species'_gain_of_bader_electrons_with_the_hole": 0.29, "correction_for_the_hole's_images_already_included_eV": 2.95}}, {"line": "Cl 2p3/2", "atom": "Cl2", "which_is": "Cl, bonded to Zn of the surface", "atoms_like_it_with_itself": 1, "bond_lengths_ang": {"surface Zn": [2.28]}, "hydrogen_bonds": ["accepted from O, 1.94 Å from the H"], "height_over_the_clean_face's_outermost_heavy_atom_ang": -1.3, "binding_energy_eV": {"r²SCAN": 203.12, "HSE06": 203.11, "PBEsol": 203.09}, "in_r²SCAN": {"bader_charge_without_and_with_the_hole_e": [-0.67, 0.04], "species'_gain_of_bader_electrons_with_the_hole": 0.25, "correction_for_the_hole's_images_already_included_eV": 2.67}}, {"line": "Cl 2p3/2", "atom": "Cl3", "which_is": "Cl in Cl2Ga, bonded to Ga", "atoms_like_it_with_itself": 2, "bond_lengths_ang": {"Ga": [2.12]}, "height_over_the_clean_face's_outermost_heavy_atom_ang": 2.4, "binding_energy_eV": {"r²SCAN": 204.1, "HSE06": 204.15, "PBEsol": 204.04}, "in_r²SCAN": {"bader_charge_without_and_with_the_hole_e": [-0.57, 0.15], "species'_gain_of_bader_electrons_with_the_hole": 0.2, "range_of_the_like_atoms'_initial-state_shifts_from_this_one_eV": [0.0, 0.23], "correction_for_the_hole's_images_already_included_eV": 3.18}}, {"line": "Zn 2p3/2", "atom": "Zn4", "which_is": "surface Zn bonded to 3 O, and to Cl of the species", "atoms_like_it_with_itself": 1, "bond_lengths_ang": {"O": [1.89, 1.93, 2.13], "species Cl": [2.28]}, "height_over_the_clean_face's_outermost_heavy_atom_ang": -3.3, "binding_energy_eV": {"r²SCAN": 1026.11, "HSE06": 1026.24, "PBEsol": 1025.99}, "shifts": [{"from": "the substrate's own line", "eV": {"r²SCAN": 0.26, "HSE06": 0.27, "PBEsol": 0.24}, "initial-state_part_in_r²SCAN_eV": 0.22, "final-state_part_in_r²SCAN_eV": 0.04}], "in_r²SCAN": {"bader_charge_without_and_with_the_hole_e": [1.26, 1.84], "correction_for_the_hole's_images_already_included_eV": 2.55}}, {"line": "O 1s", "atom": "O5", "which_is": "surface O bonded to H and 2 Zn, and to Ga of the species", "atoms_like_it_with_itself": 1, "bond_lengths_ang": {"H": [1.0], "Zn": [2.04, 2.1], "species Ga": [1.9]}, "hydrogen_bonds": ["donated to Cl, 1.94 Å from the H"], "height_over_the_clean_face's_outermost_heavy_atom_ang": -0.8, "binding_energy_eV": {"r²SCAN": 537.17, "HSE06": 537.19, "PBEsol": 537.12}, "shifts": [{"from": "the substrate's own line", "eV": {"r²SCAN": 2.62, "HSE06": 2.66, "PBEsol": 2.48}, "initial-state_part_in_r²SCAN_eV": 1.75, "final-state_part_in_r²SCAN_eV": 0.87}], "in_r²SCAN": {"bader_charge_without_and_with_the_hole_e": [-1.32, -0.85], "correction_for_the_hole's_images_already_included_eV": 2.76}}, {"line": "Ga 2p3/2", "atom": "Ga6", "which_is": "surface Ga bonded to 5 O", "atoms_like_it_with_itself": 1, "bond_lengths_ang": {"O": [1.86, 1.89, 1.98, 2.0, 2.02]}, "height_over_the_clean_face's_outermost_heavy_atom_ang": -4.4, "binding_energy_eV": {"r²SCAN": 1121.9, "HSE06": 1122.06, "PBEsol": 1121.68}, "shifts": [{"from": "the substrate's own line", "eV": {"r²SCAN": 0.18, "HSE06": 0.21, "PBEsol": 0.19}, "initial-state_part_in_r²SCAN_eV": 0.05, "final-state_part_in_r²SCAN_eV": 0.13}], "in_r²SCAN": {"bader_charge_without_and_with_the_hole_e": [1.92, 2.3], "correction_for_the_hole's_images_already_included_eV": 2.48}}, {"line": "O 1s", "atom": "O7", "which_is": "surface O bonded to H and In, and to Ga of the species", "atoms_like_it_with_itself": 1, "bond_lengths_ang": {"H": [0.97], "In": [2.18], "species Ga": [1.87]}, "hydrogen_bonds": ["donated to O, 2.20 Å from the H"], "height_over_the_clean_face's_outermost_heavy_atom_ang": 0.1, "binding_energy_eV": {"r²SCAN": 537.37, "HSE06": 537.41, "PBEsol": 537.27}, "shifts": [{"from": "the substrate's own line", "eV": {"r²SCAN": 2.82, "HSE06": 2.87, "PBEsol": 2.62}, "initial-state_part_in_r²SCAN_eV": 1.56, "final-state_part_in_r²SCAN_eV": 1.26}], "in_r²SCAN": {"bader_charge_without_and_with_the_hole_e": [-1.31, -0.83], "correction_for_the_hole's_images_already_included_eV": 2.86}}], "agreement_of_the_functionals": {"shifts_whose_sign_they_agree_on": 5, "shifts_whose_sign_they_disagree_on": 0, "their_mean_span": "0.11 eV, or 8% of the shifts' mean size"}, "clean_face's_top_atoms'_binding_energies_in_r²SCAN_eV": ["O bonded to H, Ga and In, 2.7 Å deep: 535.99", "O bonded to H, Ga and In, 0.3 Å deep: 537.20", "Ga bonded to 4 O, 2.0 Å deep: 1121.90", "Ga bonded to 4 O, 2.5 Å deep: 1122.23", "Zn bonded to 4 O, 1.8 Å deep: 1026.25", "O bonded to H and Ga, 0.0 Å deep: 536.09", "O bonded to H and Ga, 0.4 Å deep: 536.46", "O bonded to H and 2 Zn, 1.8 Å deep: 536.45", "O bonded to H, In and Zn, 0.5 Å deep: 535.83", "Ga bonded to 5 O, 1.8 Å deep: 1122.26"], "structure": {"about": "In Å, with z along the outward normal. The atoms with lines are numbered, and the rest of the species and the slab's nearest atoms follow.", "cell_ang": [[10.829, 0.0, 0.0], [0.318, 10.751, 0.0], [0.0, 0.0, 24.0]], "atoms": ["Ga1 0.00 0.00 0.00", "Cl2 1.46 -3.22 -1.80", "Cl3 -0.25 -0.81 1.94", "Zn4 1.67 -2.14 -3.80", "O5 -0.62 -1.23 -1.31", "Ga6 4.72 -3.01 -4.82", "O7 -1.00 1.55 -0.32", "Cl 1.97 0.55 -0.72", "H -1.95 1.33 -0.25", "H 0.04 -1.98 -1.37", "O 4.70 -4.87 -4.83", "O 3.52 -1.81 -3.98", "O 0.82 -3.25 -5.13", "O 6.34 -2.27 -5.68", "O 3.84 -2.81 -6.62", "O 5.73 -2.78 -3.09", "Zn -0.73 -0.37 -3.16", "Zn -2.58 -1.97 -1.44", "O 0.58 -0.49 -4.59", "In -0.53 2.98 -1.89", "H 3.84 -1.14 -0.34", "O -2.60 -0.96 -3.19", "Ga 4.63 -1.36 -2.56", "Zn -0.02 -1.60 -6.03", "O -3.32 -0.36 -0.58", "H 4.08 -3.90 -0.50", "In 5.24 -1.23 -7.22", "O -0.55 1.52 -3.32", "H 1.57 4.52 -1.34", "Ga 6.22 -5.60 -5.56", "Zn 1.94 -3.43 -6.62", "O -3.24 2.34 -2.53"]}, "run_times": ["the ground state of a slab in VASP, in PBEsol and then r²SCAN and then HSE06, with its answer to a field (109 atoms): 1,659 s on 16 vCPUs (AMD EPYC).", "a core hole of a slab in VASP, in PBEsol and then r²SCAN and then HSE06, 7 runs (109 atoms): 1,063 to 1,997 s each on 16 vCPUs (AMD EPYC, Intel Xeon)."]}